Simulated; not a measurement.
{"formula": "MnPd9Sn2", "space_group": "P4/mmm", "property": "magnetocrystalline anisotropy and orbital moments", "method": {"name": "r²SCAN with spin–orbit coupling, in the projected form, by second variation, summed by tetrahedra", "program": "dft", "known_error": "On 20 ferromagnetic metals in our tests, given their measured structures and orders, it had the measured easy direction for 16 and the anisotropy constant within a factor of two for 10, but another order can reverse its sign. r²SCAN has no unique form for spins that can tilt. On 60 random magnets with small cells, in the DFT code but with smearing, older PAW data and coarser k-meshes, the spin–orbit part in its multicollinear form, which we trust less, differed from the projected form's by a median of 21%, and had the other sign for 6. In the projected form, second variation came within 10% of self-consistent runs for 56 of the 58 of those that had both."}, "notes": ["The anisotropy field is 2K/M, the magnetic hardness is √(K/μ₀M²), and the bound on the energy product is for a coercivity as large as that field.", "The anisotropy is for 0 K, and includes the dipolar energy. We haven't tested the orbital moments against measurements.", "An element's sites are numbered as they come in the structure.", "The remaining notes are on the crystal's structure and ground state.", "r²SCAN can give a metal moments that are too large, or that the real one lacks, and can choose the wrong order."], "values": {"anisotropy_constant_MJ_per_m3": 0.15, "anisotropy_energy_meV_per_magnetic_atom": 0.18, "easy_axis": "c", "direction_is_clear_of_the_k_point_error": true, "anisotropy_field_T": 1.3, "magnetic_hardness_parameter": 1.43, "bound_on_the_energy_product_kJ_per_m3": 19, "spin_magnetisation_T": 0.31, "orbital_moments_μB": {"spins along c": {"Mn": 0.015, "Pd1": 0.011, "Pd3": 0.001, "Pd4": 0.009}, "spins along a": {"Mn": 0.015, "Pd1": 0.016, "Pd3": 0.004, "Pd4": 0.005}}}, "structure": {"cell": {"a": 3.983, "c": 11.834}, "sites": [["Mn", "1a", 0, 0, 0], ["Pd", "1c", 0.5, 0.5, 0], ["Pd", "2e", 0, 0.5, 0.5], ["Pd", "2h", 0.5, 0.5, 0.3316], ["Pd", "4i", 0, 0.5, 0.162], ["Sn", "2g", 0, 0, 0.3291]], "relaxed_in": "r²SCAN", "starting_structure": "a calculated one from the Alexandria database"}, "ground_state": {"method": "r²SCAN", "program": "dft", "energy_above_hull_meV_per_atom": 14, "magnetic_order": "ferromagnetic"}, "notes_on_the_results": {"notes": ["Spin–orbit coupling is added to the collinear state by second variation. In r²SCAN the spin moments within atomic spheres are Mn 4.22, Pd1 0.17, Pd3 0.04, Pd4 0.10 μB.", "The easy axis is c. Spins at right angles to it, along a, cost 0.180 meV per magnetic atom more, so K = 0.153 MJ/m³, to within about 0.064 from the k-points and how they are summed.", "In meV per magnetic atom, the energy along a less that along c is made of +0.262 from spin–orbit coupling in second variation with smearing, −0.001 from removing the smearing and −0.081 from the dipolar fields between the atoms (without a sample's shape). Half the change in each element's spin–orbit energy is Mn +0.040, Pd +0.168, Sn +0.031. That splits what two elements cause together equally between them, and would add up to the first part if second order were exact.", "Orbital moments are means over a site's atoms, projected on orthogonalised (Löwdin) atomic orbitals, in second variation, and positive where parallel to the atom's spin.", "The dipolar part is summed over the spin density of the run without spin–orbit coupling. It leaves out each atom's field on itself, taking an atom to be all the points that lie nearest to it. With touching spheres as the atoms, it would be −0.082 meV per magnetic atom, in place of −0.081.", "In its projected form, r²SCAN sees the spin density only along the direction that is being tested, so a tilt of the spins away from that direction has no exchange field.", "The finest k-mesh has 1,600 points. The directions' energies are summed on it by tetrahedra, which have no smearing but converge more slowly with the k-mesh. The density, the spin and orbital moments and the elements' shares have a Gaussian smearing of 0.1 eV. The PAW data and the cutoff, of 528 eV, are the defaults of the DFT code."]}, "run_times": {"this_property": ["r²SCAN single point (12 atoms, 200 k-points, spin-polarised): 30 s on 4 vCPUs (Intel Xeon).", "NumPy and SciPy, dipolar sum over the spin density: 8 s on 4 vCPUs (Intel Xeon).", "r²SCAN single point with force-theorem magnetic anisotropy, continued from the converged state (12 atoms, 200 k-points, 1,600-point k-mesh for the non-self-consistent bands, spin-polarised): 4.6 min on 4 vCPUs (Intel Xeon).", "Together these used 21 vCPU-minutes."]}}